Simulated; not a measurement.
{"formula": "Ga2TeSe2", "space_group": "Cc", "property": "Raman spectrum", "method": {"name": "harmonic modes at Γ, from force constants by displacements in r²SCAN+rVV10, and Born charges and Raman tensors by perturbation theory in r²SCAN, with Placzek's formula for a powder's areas at 532 nm and 300 K, off resonance", "program": "The DFT code, with our own scripts for the modes, their symmetries and their areas", "known_error": "In our tests on 40 insulators, half of 110 measured Raman lines were met within 1.4%, and nine in ten within 7%; the line of largest area was the one that is measured strongest in 8 of 10 crystals (whose spectra we took from memory), and no efficiency was set against a measured one."}, "notes": ["Strongest means of largest area. Widths aren't calculated, and a narrow line may stand taller.", "Only a few kinds of bond are examined in naming a mode's motion, so it may also stretch others.", "Stability away from Γ wasn't calculated.", "The values leave out spin–orbit coupling.", "The remaining notes are on the crystal's structure and ground state.", "The gap in r²SCAN+rVV10 is typically 20 to 30% too narrow, by our tests."], "caution": "Some of these results are doubtful; see the notes after them.", "values": {"lines_allowed_by_symmetry": 27, "strongest_line_cm-1": 139, "strongest_line_percent_of_area": 54, "strongest_line_efficiency_1e-9_per_cm_per_sr": 4700, "total_efficiency_1e-9_per_cm_per_sr": 8700, "lines": [{"frequency_cm-1": 44, "symmetry": "A′", "area_percent_of_strongest": null, "kinetic_energy_and_motion": "Se 54%, Te 24%, Ga 22%"}, {"frequency_cm-1": 48, "symmetry": "A″", "area_percent_of_strongest": null, "kinetic_energy_and_motion": "Se 48%, Te 30%, Ga 22%"}, {"frequency_cm-1": 59, "symmetry": "A′", "area_percent_of_strongest": 11, "kinetic_energy_and_motion": "Se 67%, Ga 30%"}, {"frequency_cm-1": 66, "symmetry": "A″", "area_percent_of_strongest": 3, "kinetic_energy_and_motion": "Se 70%, Ga 23%"}, {"frequency_cm-1": 70, "symmetry": "A″", "area_percent_of_strongest": 1, "kinetic_energy_and_motion": "Te 44%, Ga 38%, Se 18%"}, {"frequency_cm-1": 77, "symmetry": "A′", "area_percent_of_strongest": 10, "kinetic_energy_and_motion": "Ga 44%, Te 29%, Se 27%"}, {"frequency_cm-1": 89, "symmetry": "A′", "area_percent_of_strongest": 15, "kinetic_energy_and_motion": "Te 44%, Ga 31%, Se 25%"}, {"frequency_cm-1": 93, "symmetry": "A″", "area_percent_of_strongest": "<1", "kinetic_energy_and_motion": "Se 56%, Ga 23%, Te 21%"}, {"frequency_cm-1": 98, "symmetry": "A″", "area_percent_of_strongest": 3, "kinetic_energy_and_motion": "Ga 45%, Se 32%, Te 23%"}, {"frequency_cm-1": 100, "symmetry": "A′", "area_percent_of_strongest": 12, "kinetic_energy_and_motion": "Se 49%, Ga 31%, Te 20%"}, {"frequency_cm-1": 116, "symmetry": "A″", "area_percent_of_strongest": 2, "kinetic_energy_and_motion": "Se 45%, Ga 31%, Te 24%"}, {"frequency_cm-1": 139, "symmetry": "A′", "area_percent_of_strongest": 100, "kinetic_energy_and_motion": "Se 61%, Te 22%, Ga 18%"}, {"frequency_cm-1": 170, "symmetry": "A″", "area_percent_of_strongest": 2, "kinetic_energy_and_motion": "Te 53%, Se 34%"}, {"frequency_cm-1": 178, "symmetry": "A′", "area_percent_of_strongest": "<1", "kinetic_energy_and_motion": "Te 39%, Se 31%, Ga 29%"}, {"frequency_cm-1": 179, "symmetry": "A″", "area_percent_of_strongest": 1, "kinetic_energy_and_motion": "Se 36%, Te 35%, Ga 28%"}, {"frequency_cm-1": 183, "symmetry": "A′", "area_percent_of_strongest": 5, "kinetic_energy_and_motion": "Ga 50%, Te 41%"}, {"frequency_cm-1": 191, "symmetry": "A″", "area_percent_of_strongest": 2, "kinetic_energy_and_motion": "Ga 50%, Se 37%"}, {"frequency_cm-1": 197, "symmetry": "A′", "area_percent_of_strongest": 1, "kinetic_energy_and_motion": "Ga 51%, Se 41%; stretches Ga–Se"}, {"frequency_cm-1": 201, "symmetry": "A″", "area_percent_of_strongest": "<1", "kinetic_energy_and_motion": "Ga 53%, Se 38%; stretches Ga–Se"}, {"frequency_cm-1": 211, "symmetry": "A′", "area_percent_of_strongest": 1, "kinetic_energy_and_motion": "Ga 51%, Se 45%; stretches Ga–Se"}, {"frequency_cm-1": 215, "symmetry": "A″", "area_percent_of_strongest": "<1", "kinetic_energy_and_motion": "Ga 56%, Se 42%; stretches Ga–Se"}, {"frequency_cm-1": 224, "symmetry": "A″", "area_percent_of_strongest": "<1", "kinetic_energy_and_motion": "Ga 68%, Se 25%; stretches Ga–Se"}, {"frequency_cm-1": 225, "symmetry": "A′", "area_percent_of_strongest": 3, "kinetic_energy_and_motion": "Ga 57%, Se 40%; stretches Ga–Se"}, {"frequency_cm-1": 269, "symmetry": "A″", "area_percent_of_strongest": "<1", "kinetic_energy_and_motion": "Ga 53%, Se 46%; stretches Ga–Se"}, {"frequency_cm-1": 271, "symmetry": "A′", "area_percent_of_strongest": 1, "kinetic_energy_and_motion": "Ga 53%, Se 46%; stretches Ga–Se"}, {"frequency_cm-1": 277, "symmetry": "A″", "area_percent_of_strongest": 2, "kinetic_energy_and_motion": "Ga 62%, Se 36%; stretches Ga–Se"}, {"frequency_cm-1": 281, "symmetry": "A′", "area_percent_of_strongest": 7, "kinetic_energy_and_motion": "Ga 67%, Se 32%; stretches Ga–Se"}], "optical_modes_by_where_symmetry_allows_them": {"Raman and infrared": "13A′ + 14A″"}, "mean_electronic_permittivity": 7.4}, "structure": {"cell": {"a": 11.899, "b": 7.017, "c": 7.638, "beta": 120.88}, "sites": [["Ga", "4a", 0, 0.0547, 0], ["Ga", "4a", 0.1673, 0.3934, 0.5057], ["Te", "4a", 0.0171, 0.4164, 0.1082], ["Se", "4a", 0.2065, 0.0895, 0.6528], ["Se", "4a", 0.3642, 0.4118, 0.1246]], "relaxed_in": "r²SCAN+rVV10", "starting_structure": "a calculated one from the Open Quantum Materials Database"}, "ground_state": {"method": "r²SCAN+rVV10", "program": "dft", "energy_above_hull_meV_per_atom": 26, "magnetic_order": "none"}, "notes_on_the_results": {"notes": ["Its lines under 50 cm⁻¹ aren't counted among the strongest, in the shares or in the efficiencies. They lie close to the laser's own line, and their areas go nearly as the inverse square of an unsure frequency. As calculated, and in percent of the strongest line above 50 cm⁻¹, those areas are 17 at 44 and 4 at 48 cm⁻¹.", "In the vibration at 139 cm⁻¹, with the largest move of an atom taken as 0.1 Å, the first-order changes of length include +0.02 to +0.05 Å for Ga–Se (2.34 to 2.48 Å long, and changing most at 2.45) and +0.02 to +0.09 Å for Ga–Te (2.62 to 2.65 Å long, and changing most at 2.65).", "For the three strongest lines above 50 cm⁻¹, the sites with at least 15% of the kinetic energy are: Se1 (36%), Se2 (25%) and Te (22%) in the A′ line at 139 cm⁻¹; Te (44%) and Ga1 (21%) in the A′ line at 89 cm⁻¹; Se2 (37%), Te (20%) and Ga2 (18%) in the A′ line at 100 cm⁻¹. An element's sites are numbered in the structure's order.", "With a least direct gap of only 1.65 eV in r²SCAN+rVV10, the Raman strengths are rough, and in our test a gap of 1.2 eV gave ZnO the wrong strongest line. They grow fast as a gap narrows, so any error in the gap shows in them, and a laser of 2.33 eV that is near the real gap, or above it, gives other strengths, by resonance.", "Polar modes are given at their transverse frequencies, with only the Raman area that is scattered within about 15 cm⁻¹ of those. Their longitudinal and oblique waves scatter at other frequencies, up to 290 cm⁻¹, and are left out of the lines, the total and the shares.", "The remaining notes are on the crystal's structure and ground state.", "The crystal lies 26 meV per atom above another structure of this formula, one from the Materials Project in space group I4_1md."]}, "run_times": {"this_property": ["r²SCAN+rVV10 finite-difference Γ-point phonons with their ground state (10 atoms, 60 k-points): 2.9 min on 16 vCPUs (Intel Xeon).", "r²SCAN DFPT permittivity and Born charges with their ground state (10 atoms, 60 k-points, further k-points of its own for the field's response): 44 s on 16 vCPUs (AMD EPYC).", "r²SCAN DFPT Raman tensors and χ⁽²⁾ with their ground state (10 atoms, 48 k-points, 6×6×6 k-mesh for the density and further k-points of its own for the field's response): 12 min on 16 vCPUs (Intel Xeon).", "Together these used 4.2 vCPU-hours."]}}